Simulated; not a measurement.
{"formula": "GaC3H7S2", "space_group": "P-1", "property": "electric field gradients and quadrupole couplings", "method": {"name": "r²SCAN+rVV10", "program": "dft", "known_error": "In our tests on 74 crystals, 83 quadrupole couplings of various elements lay typically 10% from the measured ones, and within 25% four times in five, though small ones can be far off."}, "notes": ["The gradients are for atoms at rest. Vzz is the tensor's principal value of largest size. A coupling is the size of eQVzz/h, for the isotope's tabulated quadrupole moment Q (Stone, IAEA, INDC(NDS)-0833, 2021). A site's number counts its element's sites in the structure's order.", "Our tests had no ²H. Where water or a CH₃, NH₃ or NH₄ group turns, a measured coupling is an average, and can be far smaller.", "The remaining notes are on the crystal's structure and ground state.", "In a crystal of molecules, the gap in r²SCAN+rVV10 was typically 35 to 45% narrower than by G₀W₀ in our tests."], "caution": "Some of these results are doubtful; see the notes after them.", "values": {"sites": {"Ga": {"Vzz_1e21_V_per_m2": -17.4, "asymmetry": 0.28, "Vzz_axis": "towards a neighbouring C", "isotope": "69Ga", "quadrupole_coupling_size_MHz": 71.9, "highest_NQR_line_MHz": 36.4}, "C1": {"Vzz_1e21_V_per_m2": 0.149, "asymmetry": 0.88}, "C2": {"Vzz_1e21_V_per_m2": 2.46, "asymmetry": 0.44}, "C3": {"Vzz_1e21_V_per_m2": 3.06, "asymmetry": 0.31}, "H1": {"Vzz_1e21_V_per_m2": 2.73, "asymmetry": 0.03, "isotope": "2H", "quadrupole_coupling_size_MHz": 0.189, "highest_NQR_line_MHz": 0.143}, "H2": {"Vzz_1e21_V_per_m2": 2.79, "asymmetry": 0.02, "isotope": "2H", "quadrupole_coupling_size_MHz": 0.193, "highest_NQR_line_MHz": 0.146}, "H3": {"Vzz_1e21_V_per_m2": 2.83, "asymmetry": 0.02, "isotope": "2H", "quadrupole_coupling_size_MHz": 0.195, "highest_NQR_line_MHz": 0.148}, "H4": {"Vzz_1e21_V_per_m2": 2.67, "asymmetry": 0.03, "isotope": "2H", "quadrupole_coupling_size_MHz": 0.184, "highest_NQR_line_MHz": 0.14}, "H5": {"Vzz_1e21_V_per_m2": 2.7, "asymmetry": 0.03, "isotope": "2H", "quadrupole_coupling_size_MHz": 0.187, "highest_NQR_line_MHz": 0.141}, "H6": {"Vzz_1e21_V_per_m2": 2.83, "asymmetry": 0.03, "isotope": "2H", "quadrupole_coupling_size_MHz": 0.196, "highest_NQR_line_MHz": 0.148}, "H7": {"Vzz_1e21_V_per_m2": 2.76, "asymmetry": 0.04, "isotope": "2H", "quadrupole_coupling_size_MHz": 0.191, "highest_NQR_line_MHz": 0.145}, "S1": {"Vzz_1e21_V_per_m2": 14.7, "asymmetry": 0.32, "isotope": "33S", "quadrupole_coupling_size_MHz": 24.7, "highest_NQR_line_MHz": 12.5}, "S2": {"Vzz_1e21_V_per_m2": -18.5, "asymmetry": 0.99, "isotope": "33S", "quadrupole_coupling_size_MHz": 31.1, "highest_NQR_line_MHz": 17.9}}}, "structure": {"cell": {"a": 6.476, "b": 6.624, "c": 7.07, "alpha": 73.87, "beta": 81.18, "gamma": 84.93}, "sites": [["Ga", "2i", 0.1429, 0.2836, 0.0187], ["C", "2i", 0.2071, 0.0657, 0.2528], ["C", "2i", 0.2284, 0.5686, 0.6011], ["C", "2i", 0.3262, 0.6926, 0.7122], ["H", "2i", 0.0627, 0.6141, 0.5953], ["H", "2i", 0.0925, 0.9447, 0.2885], ["H", "2i", 0.2009, 0.1305, 0.3797], ["H", "2i", 0.3071, 0.6053, 0.4479], ["H", "2i", 0.2996, 0.8615, 0.6483], ["H", "2i", 0.3628, -0.0061, 0.2237], ["H", "2i", 0.4944, 0.6569, 0.7052], ["S", "2i", 0.226, 0.6373, 0.978], ["S", "2i", 0.2611, 0.284, 0.7044]], "relaxed_in": "r²SCAN+rVV10", "starting_structure": "a measured one from the Crystallography Open Database"}, "ground_state": {"method": "r²SCAN+rVV10", "program": "dft", "energy_above_hull_meV_per_atom": 113, "magnetic_order": "none"}, "notes_on_the_results": {"notes": ["By Löwdin's projections, Ga's p orbital along the axis of Vzz holds 0.60 electrons, and the two across it 0.48 each on average. These counts move charge from anions to cations, so they compare only between sites with like neighbours, and to about 0.03 electron. In our tests an imbalance of under 0.2 electron followed the gradient poorly.", "Where the asymmetry is near 1, Vzz's sign and axis say little."]}, "run_times": {"this_property": ["r²SCAN+rVV10 single point with electric field gradients (26 atoms, 144 k-points): 11 s on 16 vCPUs (AMD EPYC).", "r²SCAN+rVV10 single point (26 atoms, 144 k-points): 16 s on 16 vCPUs (AMD EPYC).", "Together these used 7.2 vCPU-minutes."]}}